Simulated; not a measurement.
{"formula": "C24H20Br2N2O4", "space_group": "P-1", "property": "effective masses", "method": {"name": "r²SCAN+rVV10 without spin–orbit coupling or phonons, as the bare bands' conductivity masses, averaged over each edge's carriers at 300 K", "program": "The DFT code and BoltzTraP2 26.3.1"}, "notes": ["A carrier's mass is the harmonic mean over directions.", "The distance to the next band is the least at one k-point, among the states within 0.1 eV of the edge.", "Coordinates of k are in the reciprocal axes of the conventional cell.", "The remaining notes are on the crystal's structure and ground state.", "In a crystal of molecules, the gap in r²SCAN+rVV10 was typically 35 to 45% narrower than by G₀W₀ in our tests."], "values": {"electron_mass_mₑ": 3.6, "electron_masses_by_direction_mₑ": {"at 16° from a": 2.4, "at 8° from [111]": 3.3, "at 26° from b": 8.9}, "electron_density_of_states_mass_mₑ": 3.4, "effective_density_of_conduction_states_at_300_K_per_cm3": 1.6e+20, "conduction_bottom_at": "zone-boundary point k = (0.5, 0, 0)", "distance_to_the_next_conduction_band_eV": 0.08, "hole_mass_mₑ": 12, "hole_masses_by_direction_mₑ": {"at 8° from a": 5.9, "at 28° from [111]": 20, "at 6° from [01−1]": 29}, "hole_density_of_states_mass_mₑ": 13, "effective_density_of_valence_states_at_300_K_per_cm3": 1.1e+21, "valence_top_at": "near k = (−0.21, 0.28, 0.33)", "distance_to_the_next_valence_band_eV": 0.0}, "structure": {"cell": {"a": 5.595, "b": 7.219, "c": 13.391, "alpha": 94.14, "beta": 99.08, "gamma": 101.85}, "sites": [["C", "2i", 0.0058, 0.0821, 0.3575], ["C", "2i", 0.0808, 0.7791, 0.3945], ["C", "2i", 0.1414, 0.3138, 0.6669], ["C", "2i", 0.1584, 0.9755, 0.4076], ["C", "2i", 0.1888, 0.3988, 0.1675], ["C", "2i", 0.2164, 0.007, 0.705], ["C", "2i", 0.2099, 0.203, 0.1247], ["C", "2i", 0.2784, 0.2557, 0.941], ["C", "2i", 0.2905, 0.2052, 0.7176], ["C", "2i", 0.3464, 0.2194, 0.0383], ["C", "2i", 0.4752, 0.6999, 0.2088], ["C", "2i", 0.493, 0.259, 0.8976], ["H", "2i", 0.0624, 0.2361, 0.3689], ["H", "2i", 0.0236, 0.1156, 0.098], ["H", "2i", 0.0659, 0.3872, 0.224], ["H", "2i", 0.0986, 0.2731, 0.9062], ["H", "2i", 0.1115, 0.4721, 0.1056], ["H", "2i", 0.2, 0.4672, 0.6756], ["H", "2i", 0.3305, 0.0454, 0.4568], ["H", "2i", 0.3027, 0.1337, 0.1844], ["H", "2i", 0.3311, 0.9222, 0.7454], ["H", "2i", 0.318, 0.7558, 0.2286], ["O", "2i", 0.4149, 0.7962, 0.9463], ["O", "2i", 0.4314, 0.5004, 0.2142], ["N", "2i", 0.3219, 0.7719, 0.0371], ["Br", "2i", 0.2871, 0.6318, 0.4635]], "relaxed_in": "r²SCAN+rVV10", "starting_structure": "a measured one from the Crystallography Open Database"}, "ground_state": {"method": "r²SCAN+rVV10", "program": "dft", "energy_above_hull_meV_per_atom": 338, "magnetic_order": "none"}, "notes_on_the_results": {"on_the_method": {"known_error": "We have no test on crystals of molecules or on bands as narrow as its electrons' and holes', whose masses depend strongly on the functional, and whose real carriers often hop as small polarons."}}, "run_times": {"this_property": ["r²SCAN+rVV10 single point with band energies, 6 runs (52 atoms, 24 k-points): from 9 s (bands at 1 k-point) to 55 s (bands at 320 k-points) on 16 vCPUs (AMD EPYC), summing to 2.9 min.", "BoltzTraP2, band interpolation and Boltzmann transport (52 atoms, 10 bands, 504 irreducible k-points): 9 s on 4 vCPUs (AMD EPYC).", "Together these used 48 vCPU-minutes."]}}